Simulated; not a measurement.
{"formula": "HfRh5As", "space_group": "P4/mmm", "property": "Bader charges", "method": {"name": "r²SCAN, with Bader's analysis of the density", "program": "our DFT code", "known_error": "In our tests on over 100 crystals, our DFT code's and VASP's mean charges of an element differed by 0.01 e in the median, and by about 0.3 e at most, in perchlorates, where our DFT code's match a calculation with all the electrons."}, "notes": ["Sites are numbered by element in the order of the structure's list, and are given only where an element's atoms differ by 0.05 e or more.", "A Bader charge is not an oxidation state: in a salt it's usually smaller, and in an alloy it also counts how the atoms share the space.", "Our own script averages the atoms' charges, and gives any maximum of the density on a bond between two like atoms of a non-metal or metalloid to those atoms.", "Electrons between the atoms, as in an electride, count as an atom's unless the density has a maximum there.", "The values leave out spin–orbit coupling."], "structure": {"cell": {"a": 3.956, "c": 6.814}, "sites": [["Hf", "1a", 0, 0, 0], ["Rh", "1c", 0.5, 0.5, 0], ["Rh", "4i", 0, 0.5, 0.2857], ["As", "1d", 0.5, 0.5, 0.5]], "relaxed_in": "r²SCAN", "starting_structure": "a calculated one from the Alexandria database"}, "values": {"mean_charges_e": {"Hf": 1.82, "Rh": -0.38, "As": 0.08}, "charges_of_unlike_sites_e": {"Rh1": -0.51, "Rh2": -0.35}, "mean_basin_volumes_Å3": {"Hf": 11.7, "Rh": 16.3, "As": 13.3}}, "ground_state": {"method": "r²SCAN", "program": "our DFT code", "energy_above_hull_meV_per_atom": 27, "magnetic_order": "none"}, "run_times": {"this_property": ["Our DFT code, r²SCAN single point with Bader charges (7 atoms, 810 k-points): 26 s on 4 vCPUs (AMD EPYC)."]}}